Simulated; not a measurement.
{"step": "TiH(N(CH3)2)2Cl* + H* → Ti(N(CH3)2)2Cl* + H2*", "face": "γ-TiAl(110)", "about": "Part of a network of reactions for the thermal atomic layer deposition of TiAl on itself. The slab was cut from the crystal at rev-vdW-DF2's lattice (a = 2.808, c = 4.064 Å), and is 8.4 Å thick, with its lowest 57% of atoms held and Al outermost. Its indices are those of the usual four-atom cell, whose a is √2 times that one. In rev-vdW-DF2 it had the lowest surface energy, by only 1 to 3%, of 8 endings of 5 low-index faces that aren't polar, each in its smallest cell, at chemical potentials midway between those of the film's equilibria with its two neighbouring solids. In rev-vdW-DF2's tests of this slab with Cl, CO and an adatom, a finer k-mesh than the energies' moved an energy of adsorption by up to 0.02 eV (1.3%), a wider cell (where the site was the same) by 0.02 eV (1.4%), and more held layers by 0.09 eV (6.0%), where the percentages are of those energies' mean size. The film is taken to be this form of the crystal, though it may grow in another, or be amorphous. The clean slab has no moment in rev-vdW-DF2, but r²SCAN+rVV10 has a magnetic state that is 5 meV an atom lower, which isn't used.", "method": "Plane-wave PAW DFT in our DFT code. rev-vdW-DF2 made the structures and vibrations, from starts that learned potentials proposed, and r²SCAN+rVV10, optB88-vdW and RPBE are single points on those structures. optB88-vdW is close kin to rev-vdW-DF2, so their agreement shows little, and RPBE has no dispersion, so it binds large fragments too weakly. A star marks what is adsorbed. Each fragment is alone in its cell on a clean face, where a film that grows is crowded and rough. Energies are electronic, with no zero-point energy unless they say so. The slab is Al48Ti36, with its lowest 48 atoms held, in a cell of 1.37 nm² by 25 Å, with a dipole correction. Its k-mesh is 2×2 shifted for structures and 3×3 for energies, which are extrapolated from a Gaussian smearing of 0.2 eV. Each energy had a search for lower electronic states. rev-vdW-DF2's also tested for a magnet, and the other methods have spin only where it found one. Wavenumbers are with the slab held still, so by the reduced mass the stretch of a bond to one of its atoms is too low, by up to about half where that atom is much the lighter. Reactants and products are each at their lowest found, and apart, from runs that aren't among those timed here. For a metal complex that any cycle doses, a whole silane, H2, O2, O3 and N2O, that is only among the forms in which it lands from the gas. Atoms count as bonded within 1.22 times the sum of their covalent radii plus 0.1 Å, and hollows of different stacking aren't told apart.", "search": "The learned potential PET-MAD began 18 scans and 40 guesses with the bonds half made, and refined the lowest. Another learned potential climbed from 32 copies of the lowest tops. DFT tried 1 of the lowest paths, and a lower one may exist. Moves between sites and conformers are taken to be faster than the step. One calculator jumped between all these structures, which is the likely cause of any warning on its trajectory's energy.", "known_errors": ["Against 15 barriers of small molecules on Ru, Rh, Ir and NiAl, derived from measurements (three are those of functionals that match molecular beams, one of them RPBE), the mean absolute error was 0.41 eV (46% of the mean size) in rev-vdW-DF2, 0.50 (55%) in r²SCAN+rVV10, 0.35 (39%) in optB88-vdW and 0.16 (18%) in RPBE. On average rev-vdW-DF2 put the 7 from the gas 0.56 eV (77%) too low, the 5 splittings on the surface 0.29 eV (31%) too low and the 3 recombinations 0.28 eV (22%) too high. In rev-vdW-DF2, 29 differences between them of over 0.2 eV (0.87 on average) were 58% off, and 86% had the right sign. So rev-vdW-DF2 missed our pass mark (0.2 eV and 25%, with differences under 50% off and 85% right in sign). RPBE met it. Trends between faces are barely tested. No measured case had a halogen, a precursor or a large ligand, or was on Mo or a silicide.", "In all 26 whole reactions that were checked against tabulated enthalpies (of metal halides, carbonyls and RuO₄), all four methods put the way from the gaseous precursor to the film too far uphill, by a mean 1.6 to 1.9 eV a molecule (47% to 57% of the mean size). Their spread doesn't show this error, and how it's shared among the steps is unknown.", "A random 162 steps were searched again on PET-MAD alone, about three times as hard and from another seed. In rev-vdW-DF2 its top was over 0.1 eV lower (about 14% of a typical barrier) in 24, and that much higher in 11. Only 10 of the lower ones were converged saddles that lead to the products, and those were at most 0.5 eV lower.", "As a test of the program alone, VASP made r²SCAN+rVV10 single points on the same structures for 1099 steps of smaller fragments without spin. Its barriers differed from our DFT code's by a mean 0.004 eV (0.6% of their mean size), and by at most 0.03."], "outcome": "The top is a saddle that was converged on DFT's forces, with a negative curvature along its mode. DFT relaxations from its two sides gave the structures before and after it. Those could stop at 0.05 eV/Å, so either may be a shelf and no true minimum. It's the highest point of a path of several stages, not all of which DFT followed.", "top_above_the_reactants_eV": {"rev-vdW-DF2": 1.37, "r²SCAN+rVV10": 1.43, "optB88-vdW": 1.37, "RPBE": 1.33, "range": "0.10 eV, 7% of their mean size (0.06 eV without RPBE)"}, "reaction_energy_eV": {"rev-vdW-DF2": 1.0, "r²SCAN+rVV10": 1.11, "optB88-vdW": 0.97, "RPBE": 0.67, "range": "0.44 eV, 47% of their mean size (0.14 eV without RPBE)", "signs": "agree"}, "rates": {"about": "By transition-state theory, at kT/h over the highest in free energy of the top and the two sides, with no tunnelling, diffusion or count of equivalent paths. Where two fragments meet, a constant is per site, and is to be multiplied by both coverages. The adsorbate's atoms vibrate harmonically on a rigid slab, with imaginary modes and those under 50 cm⁻¹ raised to that, which understates the entropy of what is loosely bound.", "°C": [200, 300, 400], "forward": {"rev-vdW-DF2_zero_point_change_to_the_top_eV": -0.02, "rev-vdW-DF2_prefactor_over_the_top_at_300_°C_per_s": "1.1e+12", "log10_rate_constant_per_s": {"rev-vdW-DF2": [-2.4, 0.2, 2.0], "r²SCAN+rVV10": [-3.0, -0.3, 1.5], "optB88-vdW": [-2.3, 0.2, 2.0], "RPBE": [-1.9, 0.5, 2.3], "range": [1.1, 0.8, 0.8], "range_without_RPBE": [0.7, 0.5, 0.5]}}, "backward": {"rev-vdW-DF2_zero_point_change_to_the_top_eV": 0.05, "rev-vdW-DF2_prefactor_over_the_top_at_300_°C_per_s": "9.8e+08", "log10_rate_constant_per_s": {"rev-vdW-DF2": [4.7, 5.3, 5.7], "r²SCAN+rVV10": [5.4, 5.8, 6.1], "optB88-vdW": [4.4, 5.0, 5.5], "RPBE": [1.7, 2.8, 3.5], "range": [3.7, 3.0, 2.6], "range_without_RPBE": [1.0, 0.8, 0.6]}}}, "in_rev-vdW-DF2": {"apart": {"TiH(N(CH3)2)2Cl*": "Ti to 4 Al and 1 Ti; N to 1 Al (×2); H to 1 Al and 2 Ti", "H*": "H to 1 Al and 2 Ti", "Ti(N(CH3)2)2Cl*": "Ti to 4 Al and 1 Ti; N to 1 Al (×2)", "H2*": "no bond to the slab"}, "along_the_path": {"before": {"eV_against_the_top_on_the_structures_mesh": -0.15, "parting_Ti1–H21_Å": 1.85, "forming_H21–H22_Å": 1.96, "bonded": "Ti to 4 Al and 1 Ti; N to 1 Al (×2); Cl to 1 Al; H to 1 Al"}, "top": {"eV_against_the_top_on_the_structures_mesh": 0.0, "parting_Ti1–H21_Å": 1.82, "forming_H21–H22_Å": 1.16, "bonded": "Ti to 4 Al and 1 Ti; N to 1 Al (×2); Cl to 1 Al; H to 1 Al"}, "after": {"eV_against_the_top_on_the_structures_mesh": -0.14, "parting_Ti1–H21_Å": 2.04, "forming_H21–H22_Å": 0.8, "bonded": "Ti to 4 Al and 1 Ti; N to 1 Al (×2); Cl to 1 Al"}}, "at_the_top": {"bonds_to_the_slab_Å": {"Ti1–Al(s)": [2.78, 2.87, 2.88, 3.03], "Ti1–Ti(s)": [2.9], "N6–Al(s)": [1.96], "N15–Al(s)": [1.98], "Cl20–Al(s)": [2.4], "H21–Al(s)": [1.95]}, "own_bonds_Å": {"Ti1–N6": 2.25, "C2–N6": 1.48, "N6–C7": 1.48, "Ti1–N15": 2.2, "C11–N15": 1.48, "N15–C16": 1.48, "Ti1–Cl20": 2.46, "Ti1–H21": 1.82, "Ti1–H22": 1.76}, "bader_charge_e": -1.63, "bader_charges_e": {"Ti1": 1.39, "C2": 0.3, "N6": -1.35, "C7": 0.3, "C11": 0.3, "N15": -1.35, "C16": 0.29, "Cl20": -0.78}, "work_function_eV": {"clean": 4.29, "with_it": 4.11}, "d_band_centre_of_the_bonded_atoms_when_clean_eV": 1.13, "largest_move_of_a_slab_atom_Å": 0.21, "wavenumbers_cm-1": "852i 69 85 96 126 145 157 171 179 192 202 210 237 251 258 266 277 287 304 309 315 411 430 488 494 611 697 891 896 904 1017 1018 1065 1069 1090 1092 1119 1125 1198 1201 1380 1381 1407 1408 1411 1417 1425 1429 1433 1435 1440 1447 1449 1559 2816 2873 2886 2892 2930 2931 2940 2945 2995 3003 3012 3024", "structure_Å": "Ti1 0.00 0.00 1.63; C2 -1.42 2.63 2.83; H3 -2.33 3.25 2.91; H4 -1.06 2.43 3.86; H5 -0.64 3.20 2.31; N6 -1.72 1.37 2.13; C7 -2.86 0.75 2.84; H8 -2.58 0.48 3.87; H9 -3.22 -0.15 2.32; H10 -3.71 1.47 2.88; C11 2.75 -1.09 2.98; H12 2.41 -0.81 3.99; H13 3.33 -0.26 2.56; H14 3.42 -1.97 3.06; N15 1.60 -1.43 2.11; C16 1.04 -2.70 2.62; H17 1.80 -3.51 2.57; H18 0.17 -3.02 2.02; H19 0.73 -2.59 3.67; Cl20 1.56 1.73 2.44; H21 -1.32 -1.21 1.98; H22 -0.78 -0.87 2.95; Ti(s) 0.11 0.09 -1.27; Al(s) 2.13 1.53 0.12; Al(s) -1.97 1.51 0.20; Al(s) -1.91 -1.35 0.12; Al(s) 2.10 -1.36 0.20"}}, "run_times": ["a search for a fragment's poses with the learned potential PET-MAD (105 atoms): 930 s on 16 vCPUs (AMD EPYC).", "a search for a step's saddles with the learned potential PET-MAD (106 atoms): 2,151 s on 16 vCPUs (AMD EPYC).", "rev-vdW-DF2 search for a saddle and its ends in our DFT code, with the learned potential PET-MAD choosing the steps (106 atoms): 456 s on 16 vCPUs (AMD EPYC).", "rev-vdW-DF2 relaxation of a slab in our DFT code (84 atoms): 24 s on 16 vCPUs (AMD EPYC).", "rev-vdW-DF2 single point on a slab in our DFT code, with a search for lower electronic states, 3 runs (84 to 106 atoms): 22 to 333 s each on 16 vCPUs (AMD EPYC).", "r²SCAN+rVV10 single point on a slab in our DFT code, with a search for lower electronic states, 2 runs (84 to 106 atoms): 85 to 162 s each on 16 vCPUs (AMD EPYC).", "optB88-vdW single point on a slab in our DFT code, with a search for lower electronic states, 2 runs (84 to 106 atoms): 35 to 57 s each on 16 vCPUs (AMD EPYC).", "RPBE single point on a slab in our DFT code, with a search for lower electronic states, 2 runs (84 to 106 atoms): 26 to 39 s each on 16 vCPUs (AMD EPYC).", "searches for saddles and their ends with a learned potential, and not DFT (106 atoms): 23 s on one shared H100.", "rev-vdW-DF2 force constants of an adsorbate by finite differences in our DFT code, 4 runs (106 atoms): 449 to 951 s each on 16 vCPUs (AMD EPYC, Intel Xeon)."]}